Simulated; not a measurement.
{"title": "Ligand exchange on a hydrogen-ended face, on Si₀.₅Ge₀.₅(100)-(2×1), with one H on each dimer atom: HfCl₄ binds at Si–H and loses Cl as HCl", "sort": "ligand exchange on a hydrogen-ended face", "process": "Steps of this sort occur in a precursor's half-cycle of atomic layer deposition. These molecules and this surface are one of many combinations that were calculated for comparison, and need not be a working process.", "equation": "Si–H* + HfCl₄ → Si–HfCl₃* + HCl", "notation": "A star marks what is bound to the surface.", "surface": "Si₀.₅Ge₀.₅(100)-(2×1), with one H on each dimer atom", "molecules": ["HfCl₄, hafnium tetrachloride", "HCl, hydrogen chloride"], "series": [{"series": "on several surfaces: HfCl₄ binds at X–H and loses Cl as HCl", "what_changes": "the surface", "here": "Si₀.₅Ge₀.₅(100)-(2×1), with one H on each dimer atom"}, {"series": "on Si₀.₅Ge₀.₅(100)-(2×1), with one H on each dimer atom: MCl₄ binds at Si–H and loses Cl as HCl", "what_changes": "the central atom M", "here": "Hf"}, {"series": "on Si₀.₅Ge₀.₅(100)-(2×1), with one H on each dimer atom: HfL₄ binds at Si–H and loses L as HL", "what_changes": "the ligand L", "here": "Cl"}], "method": {"slab": "The slab was cut from the bulk crystal, with 7 atomic layers and an H-capped back. The lowest 2 layers and their H are held. The cell has r²SCAN+rVV10's own lattice constants. The alloy is one random arrangement, with each layer half Ge and every dimer Si–Ge, whereas Ge gathers at a real face. For this record DFT relaxed all but the 32 held atoms of the slab's 80 (Ge₂₈Si₂₈H₂₄), in a periodic cell of 11.07 by 11.07 Å at 90° (1.22 nm²) that is 27.5 Å high.", "dft": "Plane-wave PAW DFT in our DFT code, with a cutoff of 510 eV (around which the plane waves fade out), a 2×2 mesh of k-points shifted from Γ by 0.5 and 0.5 of a step, Gaussian smearing of 0.01 eV and a dipole correction. Each gas is one molecule in a box, at the same cutoff. Structures were converged on r²SCAN+rVV10's own forces, to 0.03 eV/Å unless a doubt says otherwise, by our optimiser, in which a learned potential only chooses the next point. Each energy is then a single point with a search for lower electronic states, magnetic ones included. The values in HSE06-D3(BJ), rev-vdW-DF2, RPBE and ωB97M-V are such single points on r²SCAN+rVV10's structures, and not those methods' own minima or saddles. RPBE has no dispersion term, so can put a state that dispersion binds, as it does a large adsorbed molecule, far too high.", "search": "Paths were searched with the potential PET-MAD (PET-MAD-S 1.6, learned from r²SCAN without spin), with D3(BJ) added. From 6 choices of reacting atoms it relaxed 224 poses with the bonds half made, tried to climb from 32 of them to saddles, and drove the bonds from 20 other starts, and found 41 paths, repeats included. The choices were of these sorts: at a SiH bonded to three Ge, with that group's own hydrogen; at a SiH bonded to two Ge and one Si, with that group's own hydrogen; at a SiH bonded to one Ge and two Si, with that group's own hydrogen. A second learned potential made 145 further searches for saddles and relaxed 200 poses of the adsorbed gas. 6 of the lowest paths were then tried in DFT. The record gives one that runs downhill from the gas if there is one, and otherwise the lowest, preferring those without side reactions. Each saddle has a negative curvature in DFT, and was followed down on both sides. A lower path, or another reaction altogether, may exist. Any barrier between the gas and the path's start wasn't searched for in DFT.", "zero_point_terms": "They are harmonic, from the vibrations of 11 atoms at and around the reacting bonds, with all the others held. Each is for r²SCAN+rVV10's own states, and needn't suit a method whose value is between others.", "warnings": "The optimiser's points go through the program's interface for dynamics, which can warn of a trajectory's energy whenever the search jumps to an unrelated structure. A real change of electronic state at a given structure shows against its single point, and is then listed as a doubt."}, "known_errors": ["This sort of step hasn't been checked against measurements. Where 17 of our saddles' energies from the gas were set against experiments, mostly for small molecules on silicon and metals, r²SCAN+rVV10 was off by 0.38 eV on average (70% of their mean size), and too low in 16. On the same structures the error was 0.30 eV (55%) in rev-vdW-DF2, 0.28 eV (51%) in RPBE.", "In 97 random steps of this kind, searched with one potential, a second search with twice the tries found a path more than 0.1 eV lower, or one with no barrier, in 16, where barriers averaged 0.9 eV. Three slower ones hadn't ended, and neither search can find a mechanism that wasn't among its routes.", "On our structures, mostly of non-metals, VASP's single points repeated 133 of r²SCAN+rVV10's barriers to 0.008 eV on average (1% of their mean size), and 159 reaction energies to 0.012 eV (1%). A finer k-mesh moved such values by under 0.01 eV on average (under 1%), and by 0.17 eV at most.", "Energies are electronic ones, extrapolated to no smearing, with no zero-point, thermal or entropy terms and no spin–orbit coupling. They hold for this slab and coverage, and the slab's size wasn't varied for this case."], "reacting_bonds": {"site_and_mechanism": "at a SiH bonded to three Ge, with that group's own hydrogen", "bonds_to_form": ["H77–Cl82", "Hf81–Si53"], "bonds_to_break": ["Si53–H77"], "bonds_free_to_break_or_stay": ["Hf81–Cl82"]}, "outcome": "One saddle was found on the path. The path's largest rise is from the path's start to the products apart.", "values": [{"quantity": "barrier", "definition": "The energy of the saddle less that of the path's start.", "eV": {"r²SCAN+rVV10": 1.66, "HSE06-D3(BJ)": 1.59, "rev-vdW-DF2": 1.6, "RPBE": 1.78, "ωB97M-V": 1.81}, "agreement": "The slab's 4 methods with dispersion span 0.22 eV, or 13% of r²SCAN+rVV10's value.", "zero_point_term_to_add_eV": {"r²SCAN+rVV10": -0.06}}, {"quantity": "saddle's energy from the gas", "definition": "The energy of the saddle less that of the reactants apart. It's negative where the saddle lies below the gas's level.", "eV": {"r²SCAN+rVV10": 1.19, "HSE06-D3(BJ)": 0.89, "rev-vdW-DF2": 1.18, "RPBE": 2.18, "ωB97M-V": 1.24}, "agreement": "The slab's 4 methods with dispersion agree on the sign, and span 0.35 eV, or 29% of r²SCAN+rVV10's value. RPBE, without dispersion, has the same sign as r²SCAN+rVV10.", "zero_point_term_to_add_eV": {"r²SCAN+rVV10": -0.06}}, {"quantity": "reverse barrier", "definition": "The energy of the saddle less that of the path's end.", "eV": {"r²SCAN+rVV10": 0.21, "HSE06-D3(BJ)": 0.21, "rev-vdW-DF2": 0.21, "RPBE": 0.22, "ωB97M-V": 0.26}, "agreement": "The slab's 4 methods with dispersion span 0.05 eV, or 24% of r²SCAN+rVV10's value.", "zero_point_term_to_add_eV": {"r²SCAN+rVV10": -0.06}}, {"quantity": "largest rise", "definition": "Each method's own largest rise from one state to a later one, between the reactants and the products, among the states that it calculated. In r²SCAN+rVV10 it's from the path's start to the products apart.", "eV": {"r²SCAN+rVV10": 1.88, "HSE06-D3(BJ)": 1.79, "rev-vdW-DF2": 1.75, "RPBE": 2.18, "ωB97M-V": 1.95}, "agreement": "The slab's 4 methods with dispersion span 0.20 eV, or 11% of r²SCAN+rVV10's value.", "zero_point_term_to_add_eV": {"r²SCAN+rVV10": -0.05}}, {"quantity": "adsorption energy", "definition": "The energy of the path's start less that of the reactants apart. It's negative where the gas binds, before it reacts. Only places near the reacting sites were searched.", "eV": {"r²SCAN+rVV10": -0.47, "HSE06-D3(BJ)": -0.69, "rev-vdW-DF2": -0.42, "RPBE": 0.4, "ωB97M-V": -0.57}, "agreement": "The slab's 4 methods with dispersion agree on the sign, and span 0.27 eV, or 57% of r²SCAN+rVV10's value. RPBE, without dispersion, has the opposite sign to r²SCAN+rVV10.", "zero_point_term_to_add_eV": {"r²SCAN+rVV10": 0.01}}, {"quantity": "reaction energy", "definition": "The energy of the products apart less that of the reactants apart. It's negative where the step releases energy. The surface after was relaxed from this path's end, and may not be in its lowest form.", "eV": {"r²SCAN+rVV10": 1.41, "HSE06-D3(BJ)": 1.09, "rev-vdW-DF2": 1.33, "RPBE": 1.77, "ωB97M-V": 1.38}, "agreement": "The slab's 4 methods with dispersion agree on the sign, and span 0.32 eV, or 23% of r²SCAN+rVV10's value. RPBE, without dispersion, has the same sign as r²SCAN+rVV10.", "zero_point_term_to_add_eV": {"r²SCAN+rVV10": -0.04}}, {"quantity": "reaction energy before anything leaves", "definition": "The energy of the path's end less that of the reactants apart.", "eV": {"r²SCAN+rVV10": 0.98, "HSE06-D3(BJ)": 0.68, "rev-vdW-DF2": 0.97, "RPBE": 1.96, "ωB97M-V": 0.98}, "agreement": "The slab's 4 methods with dispersion agree on the sign, and span 0.30 eV, or 31% of r²SCAN+rVV10's value. RPBE, without dispersion, has the same sign as r²SCAN+rVV10.", "zero_point_term_to_add_eV": {"r²SCAN+rVV10": 0.01}}, {"quantity": "desorption energy of what leaves", "definition": "The energy of the products apart less that of the path's end. It includes the surface's relaxation afterwards, and no barrier to it was searched for.", "eV": {"r²SCAN+rVV10": 0.43, "HSE06-D3(BJ)": 0.41, "rev-vdW-DF2": 0.36, "RPBE": -0.19, "ωB97M-V": 0.4}, "agreement": "The slab's 4 methods with dispersion agree on the sign, and span 0.07 eV, or 16% of r²SCAN+rVV10's value. RPBE, without dispersion, has the opposite sign to r²SCAN+rVV10.", "zero_point_term_to_add_eV": {"r²SCAN+rVV10": -0.05}}], "rate_constants": {"about": "log₁₀ of rates in s⁻¹ over one saddle at one site, by harmonic transition-state theory. Each takes its method's energies, and r²SCAN+rVV10's quantum vibrations of the atoms that the zero-point terms cover, with those under 50 cm⁻¹ raised to that. The spread is that of the methods with dispersion. It isn't the whole error, since tunnelling, other paths, anharmonic motion and the other atoms' entropy are left out. None is given where a barrier is too low for the theory, or from a molecule that the method binds by under 3kT. They haven't been checked against measurements, and aren't rates of growth or etching.", "tables": [{"of": "From the gas over the saddle. It's for a free site and an ideal gas at 1 Torr, and holds while adsorbed molecules mostly desorb again. None is given where they would mostly fill the site. The products lie above this saddle, so the whole step can be far slower.", "rates": [{"celsius": 100, "log10_per_second": {"r²SCAN+rVV10": -14.7, "HSE06-D3(BJ)": -10.7, "rev-vdW-DF2": -14.5, "RPBE": -28.1, "ωB97M-V": -15.4}, "spread_in_decades": 4.7}, {"celsius": 200, "log10_per_second": {"r²SCAN+rVV10": -11.2, "HSE06-D3(BJ)": -8.0, "rev-vdW-DF2": -11.1, "RPBE": -21.7, "ωB97M-V": -11.7}, "spread_in_decades": 3.7}, {"celsius": 300, "log10_per_second": {"r²SCAN+rVV10": -8.9, "HSE06-D3(BJ)": -6.2, "rev-vdW-DF2": -8.8, "RPBE": -17.6, "ωB97M-V": -9.3}, "spread_in_decades": 3.1}, {"celsius": 400, "log10_per_second": {"r²SCAN+rVV10": -7.2, "HSE06-D3(BJ)": -5.0, "rev-vdW-DF2": -7.1, "RPBE": -14.6, "ωB97M-V": -7.6}, "spread_in_decades": 2.6}]}, {"of": "From the path's start over the saddle. The molecule can desorb instead, so this doesn't rank gases by how readily they react. The products lie above this saddle, so the whole step can be far slower.", "rates": [{"celsius": 100, "log10_per_second": {"r²SCAN+rVV10": -8.7, "HSE06-D3(BJ)": -7.7, "rev-vdW-DF2": -7.9, "RPBE": null, "ωB97M-V": -10.7}, "spread_in_decades": 3.0}, {"celsius": 200, "log10_per_second": {"r²SCAN+rVV10": -4.0, "HSE06-D3(BJ)": -3.3, "rev-vdW-DF2": -3.4, "RPBE": null, "ωB97M-V": -5.6}, "spread_in_decades": 2.3}, {"celsius": 300, "log10_per_second": {"r²SCAN+rVV10": -1.0, "HSE06-D3(BJ)": -0.4, "rev-vdW-DF2": -0.5, "RPBE": null, "ωB97M-V": -2.3}, "spread_in_decades": 1.9}, {"celsius": 400, "log10_per_second": {"r²SCAN+rVV10": 1.1, "HSE06-D3(BJ)": 1.7, "rev-vdW-DF2": 1.6, "RPBE": null, "ωB97M-V": 0.0}, "spread_in_decades": 1.7}]}, {"of": "Backwards from the path's end over the saddle. The molecule can desorb instead, so this doesn't rank gases by how readily they react.", "rates": [{"celsius": 100, "log10_per_second": {"r²SCAN+rVV10": 10.9, "HSE06-D3(BJ)": 10.7, "rev-vdW-DF2": 10.8, "RPBE": null, "ωB97M-V": 10.1}, "spread_in_decades": 0.8}, {"celsius": 200, "log10_per_second": {"r²SCAN+rVV10": 11.3, "HSE06-D3(BJ)": 11.2, "rev-vdW-DF2": 11.3, "RPBE": null, "ωB97M-V": 10.8}, "spread_in_decades": 0.5}, {"celsius": 300, "log10_per_second": {"r²SCAN+rVV10": 11.7, "HSE06-D3(BJ)": 11.6, "rev-vdW-DF2": 11.6, "RPBE": null, "ωB97M-V": 11.2}, "spread_in_decades": 0.5}, {"celsius": 400, "log10_per_second": {"r²SCAN+rVV10": 11.9, "HSE06-D3(BJ)": 11.8, "rev-vdW-DF2": 11.8, "RPBE": null, "ωB97M-V": 11.5}, "spread_in_decades": 0.4}]}]}, "notes": ["A separate search over sites and conformers found no product of this equation alone that lies more than 0.05 eV below this path's."], "states": {"about": "All of these are r²SCAN+rVV10's, unless a key names another method. An atom's number is its place in the cell, and a bonded neighbour is any atom within about 1.3 times the sum of the covalent radii, which at a saddle can be a mere contact. Energies count from the surface before the step, with any arriving gas far away. An imaginary wavenumber is from DFT's curvature along a direction that the optimiser's model gave, so its size is a lower limit. Stiff vibrations are the harmonic ones above 1300 cm⁻¹, of the atoms around the reacting bonds alone. Bader's charges are left out where their basins were doubtful, and on a slab with covalent bonds between like atoms, where their signs can mislead. Löwdin's are on another scale, and are too positive by the electrons that their orbitals miss, as their mean shows. A slab's gap and edges are those of the whole thin slab at its k-points, surface states and underside included, so they aren't the material's own. Those points omit Γ, so they can overstate even the slab's gap, and serve only to compare states. Where a molecule has no bound empty level, its LUMO is a state of its box. The dipole is the whole cell's, and is positive where its positive end is on top.", "in_order": [{"state": "the surface before the step", "is": "a minimum", "lengths_Å": {"Si53–H77": 1.49}, "stiff_vibrations_per_cm": [2062, 2160], "bonded_neighbours_Å": {"Si53": "H77 1.49, Ge46 2.38, Ge45 2.39, Ge50 2.44", "H77": "Si53 1.49"}, "loewdin_charges_e": {"Si53": 0.23, "H77": -0.05, "mean of all atoms": 0.03}, "gap_eV": {"r²SCAN+rVV10": 1.68, "HSE06-D3(BJ)": 2.07}, "band_edges_from_the_vacuum_eV": {"r²SCAN+rVV10": {"highest_filled": -5.06, "lowest_empty": -3.38}, "HSE06-D3(BJ)": {"highest_filled": -5.27, "lowest_empty": -3.2}}, "dipole_e_Å": 0.01}, {"state": "the arriving gas", "is": "a molecule of HfCl₄", "lengths_Å": {"Hf81–Cl82": 2.3}, "bonded_neighbours_Å": {"Hf81": "Cl85 2.30, Cl82 2.30, Cl84 2.30, Cl83 2.30", "Cl82": "Hf81 2.30"}, "loewdin_charges_e": {"Hf81": 1.18, "Cl82": -0.25, "mean of all atoms": 0.04}, "homo_lumo_gap_eV": {"r²SCAN+rVV10": 5.88, "HSE06-D3(BJ)": 6.82}}, {"state": "the path's start", "is": "a minimum", "energy_eV": -0.47, "lengths_Å": {"H77–Cl82": 2.81, "Hf81–Si53": 3.76, "Si53–H77": 1.51, "Hf81–Cl82": 2.32}, "stiff_vibrations_per_cm": [2068, 2080], "bonded_neighbours_Å": {"Si53": "H77 1.51, Ge46 2.37, Ge45 2.39, Ge50 2.44", "H77": "Si53 1.51, Hf81 2.30", "Hf81": "H77 2.30, Cl83 2.30, Cl84 2.32, Cl82 2.32, Cl85 2.32", "Cl82": "Hf81 2.32"}, "loewdin_charges_e": {"Si53": 0.28, "H77": -0.14, "Hf81": 1.14, "Cl82": -0.27, "mean of all atoms": 0.03}, "gap_eV": {"r²SCAN+rVV10": 1.66, "HSE06-D3(BJ)": 2.06}, "dipole_e_Å": -0.27, "other_bonds_since_the_reactants": "H77–Hf81 formed"}, {"state": "the saddle", "is": "a saddle", "energy_eV": 1.19, "lengths_Å": {"H77–Cl82": 1.37, "Hf81–Si53": 2.74, "Si53–H77": 2.21, "Hf81–Cl82": 2.77}, "angles_deg": {"Si53–H77–Cl82": 150, "Hf81–Cl82–H77": 69, "H77–Si53–Hf81": 62, "Cl82–Hf81–Si53": 78}, "imaginary_wavenumber_per_cm": 281, "stiff_vibrations_per_cm": [1880, 2071], "bonded_neighbours_Å": {"Si53": "Ge46 2.41, Ge45 2.44, Ge50 2.46, Hf81 2.74", "H77": "Cl82 1.37", "Hf81": "Cl85 2.31, Cl83 2.32, Cl84 2.32, Cl82 2.77, Si53 2.74", "Cl82": "H77 1.37, Hf81 2.77"}, "loewdin_charges_e": {"Si53": -0.17, "H77": 0.21, "Hf81": 1.07, "Cl82": -0.1, "mean of all atoms": 0.03}, "gap_eV": {"r²SCAN+rVV10": 1.68, "HSE06-D3(BJ)": 2.08}, "dipole_e_Å": -0.24}, {"state": "the path's end", "is": "a minimum", "energy_eV": 0.98, "lengths_Å": {"H77–Cl82": 1.33, "Hf81–Si53": 2.68, "Si53–H77": 3.62, "Hf81–Cl82": 2.82}, "stiff_vibrations_per_cm": [2066, 2225], "bonded_neighbours_Å": {"Si53": "Ge46 2.40, Ge45 2.40, Ge50 2.46, Hf81 2.68", "H77": "Cl82 1.33", "Hf81": "Cl85 2.31, Cl83 2.33, Cl84 2.33, Cl82 2.82, Si53 2.68", "Cl82": "H77 1.33, Hf81 2.82"}, "loewdin_charges_e": {"Si53": -0.14, "H77": 0.25, "Hf81": 1.06, "Cl82": -0.08, "mean of all atoms": 0.03}, "gap_eV": {"r²SCAN+rVV10": 1.67, "HSE06-D3(BJ)": 2.06}, "dipole_e_Å": -0.19}, {"state": "the surface after the step", "is": "a minimum", "lengths_Å": {"Hf81–Si53": 2.64}, "stiff_vibrations_per_cm": [2048], "bonded_neighbours_Å": {"Si53": "Ge46 2.40, Ge45 2.41, Ge50 2.47, Hf81 2.64", "Hf81": "Cl83 2.30, Cl84 2.30, Cl85 2.31, Si53 2.64"}, "loewdin_charges_e": {"Si53": -0.15, "Hf81": 1.09, "mean of all atoms": 0.03}, "gap_eV": {"r²SCAN+rVV10": 1.64, "HSE06-D3(BJ)": 2.06}, "band_edges_from_the_vacuum_eV": {"r²SCAN+rVV10": {"highest_filled": -5.18, "lowest_empty": -3.54}, "HSE06-D3(BJ)": {"highest_filled": -5.38, "lowest_empty": -3.32}}, "dipole_e_Å": -0.07}, {"state": "the leaving gas", "is": "a molecule of HCl", "lengths_Å": {"H77–Cl82": 1.28}, "stiff_vibrations_per_cm": [2972], "bonded_neighbours_Å": {"H77": "Cl82 1.28", "Cl82": "H77 1.28"}, "loewdin_charges_e": {"H77": 0.28, "Cl82": -0.19, "mean of all atoms": 0.05}, "homo_lumo_gap_eV": {"r²SCAN+rVV10": 7.77, "HSE06-D3(BJ)": 8.29}}]}, "structures": {"about": "Positions in Å of the reacting groups and the atoms that hold them, with the vacuum along +z. The slab is periodic in its plane, so two bonded atoms may be printed a cell apart. The minima and saddles are r²SCAN+rVV10's.", "the path's start": "Ge45 9.63 4.22 13.85; Ge46 12.38 7.01 13.92; Ge50 8.79 7.79 15.12; Si53 10.51 6.07 15.06; H77 10.85 5.64 16.47; Hf81 11.97 5.31 18.45; Cl82 10.80 3.34 18.09; Cl83 12.96 4.95 20.50; Cl84 13.80 5.56 17.04; Cl85 10.76 7.26 18.79", "the saddle": "Ge45 9.62 4.25 13.84; Ge46 12.34 6.98 13.94; Ge50 8.77 7.79 15.11; Si53 10.51 6.06 15.21; H77 10.73 4.02 16.03; Hf81 11.33 5.82 17.81; Cl82 11.18 3.18 17.01; Cl83 9.83 5.15 19.45; Cl84 13.61 5.45 18.02; Cl85 11.20 8.12 18.06", "the path's end": "Ge45 9.65 4.26 13.84; Ge46 12.33 6.98 13.94; Ge50 8.79 7.78 15.11; Si53 10.52 6.04 15.21; H77 9.66 2.94 16.87; Hf81 11.08 5.72 17.81; Cl82 10.97 2.98 17.15; Cl83 9.17 5.16 19.01; Cl84 13.29 5.08 18.21; Cl85 11.20 8.00 18.17"}, "run_times": ["search for the step's paths with the learned potential PET-MAD and D3(BJ) (85 atoms): 1,507 s on 16 vCPUs (AMD EPYC).", "first guesses at the step's saddles with the learned potential PET-MAD and D3(BJ) (85 atoms): 204 s on 16 vCPUs (AMD EPYC).", "searches for saddles and their ends with a learned potential, and not DFT, 3 runs (85 atoms): 17 to 72 s each on one shared H100.", "turning groups about their bonds, with no energies: 2 s on 4 vCPUs (AMD EPYC).", "relaxations with a learned potential, and not DFT, 2 runs (83 to 85 atoms): 14 to 19 s each on one shared H100.", "checks of the proposed structures with the learned potential PET-MAD and D3(BJ), 2 runs (85 atoms): 27 to 81 s each on 8 vCPUs (AMD EPYC).", "r²SCAN+rVV10 relaxation in our DFT code, with the learned potential PET-MAD choosing the steps, 9 runs (80 to 85 atoms): 55 to 101 s each on 16 vCPUs (AMD EPYC).", "r²SCAN+rVV10 single point in our DFT code, with a search for lower electronic states, 12 runs (80 to 85 atoms): 95 to 180 s each on 16 vCPUs (AMD EPYC).", "r²SCAN+rVV10 relaxation of a molecule in our DFT code, with the learned potential PET-MAD choosing the steps, 2 runs (2 to 5 atoms): 16 s each on 8 vCPUs (AMD EPYC).", "r²SCAN+rVV10 single point of a molecule in our DFT code, with a search for lower electronic states, 2 runs (2 to 5 atoms): 18 to 28 s each on 8 vCPUs (AMD EPYC).", "r²SCAN+rVV10 search for saddles and their ends in our DFT code, with the learned potential PET-MAD choosing the steps (85 atoms): 1,585 s on 16 vCPUs (AMD EPYC).", "search for the lowest product with the learned potential PET-MAD and D3(BJ) (85 atoms): 196 s on 16 vCPUs (AMD EPYC).", "rev-vdW-DF2 single point of a molecule in our DFT code, with a search for lower electronic states, 2 runs (2 to 5 atoms): 15 to 20 s each on 8 vCPUs (AMD EPYC).", "RPBE single point of a molecule in our DFT code, with a search for lower electronic states, 2 runs (2 to 5 atoms): 9 to 10 s each on 8 vCPUs (AMD EPYC).", "HSE06-D3(BJ) single point of a molecule in our DFT code, with a search for lower electronic states, 2 runs (2 to 5 atoms): 24 to 26 s each on 8 vCPUs (AMD EPYC, Intel Xeon).", "ωB97M-V single point of a molecule in our DFT code, with a search for lower electronic states, 2 runs (2 to 5 atoms): 48 to 63 s each on 8 vCPUs (AMD EPYC, Intel Xeon).", "rev-vdW-DF2 single point in our DFT code, with a search for lower electronic states (80 atoms): 52 s on 16 vCPUs (AMD EPYC).", "RPBE single point in our DFT code, with a search for lower electronic states (80 atoms): 60 s on 16 vCPUs (AMD EPYC).", "HSE06-D3(BJ) single point in our DFT code, with a search for lower electronic states (80 atoms): 22 s on one H200.", "ωB97M-V single point in our DFT code, with a search for lower electronic states (80 atoms): 41 s on one H200.", "rev-vdW-DF2 single points on 4 structures in our DFT code, with a search for lower electronic states (85 atoms): 326 s on 16 vCPUs (AMD EPYC).", "RPBE single points on 4 structures in our DFT code, with a search for lower electronic states (85 atoms): 298 s on 16 vCPUs (AMD EPYC).", "HSE06-D3(BJ) single points on 4 structures in our DFT code, with a search for lower electronic states (85 atoms): 83 s on one H200.", "ωB97M-V single points on 4 structures in our DFT code, with a search for lower electronic states (85 atoms): 217 s on one H100.", "r²SCAN+rVV10 force constants by finite differences in our DFT code, 5 runs (80 to 85 atoms): 493 to 1,049 s each on 16 vCPUs (AMD EPYC).", "r²SCAN+rVV10 force constants by finite differences in our DFT code, 2 runs (2 to 5 atoms): 53 to 83 s each on 8 vCPUs (AMD EPYC, Intel Xeon)."]}